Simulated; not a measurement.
{"formula": "Mg3Bi2", "space_group": "P-3m1", "property": "relaxed structure and ground state", "method": {"name": "AM05", "program": "VASP 6.6.1", "in_general": "The crystal is relaxed with density functional theory in VASP, a plane-wave PAW code, using AM05, a GGA functional, with spin. DFT starts from a learned potential's guess (PET-MAD or PET-OMat) where that lies near the starting structure, and from the starting structure too where the guess goes far. A few collinear magnetic orders are tried wherever a moment survives, and the relaxation keeps the starting symmetry unless such an order lowers it. All this is at 0 K, for perfectly ordered crystals, without zero-point energy, spin–orbit coupling, a Hubbard U or long-range dispersion forces. VASP gives the energies, forces and stresses, and our own optimiser moves the atoms and the cell, with the stress corrected for the finite cutoff."}, "structure": {"cell": {"a": 4.666, "c": 7.351}, "sites": [["Mg", "1a", 0, 0, 0], ["Mg", "2d", "1/3", "2/3", 0.3725], ["Bi", "2d", "1/3", "2/3", 0.7821]], "relaxed_in": "AM05", "starting_structure": "a calculated one from the Materials Project", "before_relaxation": {"space_group": "P-3m1", "cell": {"a": 4.676, "c": 7.407}, "sites": [["Mg", "1a", 0, 0, 0], ["Mg", "2d", "1/3", "2/3", 0.37], ["Bi", "2d", "1/3", "2/3", 0.777]]}}, "values": {"volume_Å3_per_atom": 27.72, "density_g_per_cm3": 5.88, "formation_energy_eV_per_atom": -0.198, "band_gap_eV": 0.0, "magnetic_order": "none"}, "notes_on_the_results": {"notes": ["Relaxed Mg₃Bi₂: space group P-3m1, 5 atoms in the primitive cell, 27.72 Å³ per atom, 5.88 g/cm³", "Neighbours: Mg1 has 6 Bi at 3.13 Å [octahedron, angles 84 to 96°]. Mg2 has 4 Bi (3 at 2.92 and 1 at 3.01 Å) and 3 Mg at 3.28 Å. Bi has 7 Mg (3 at 2.92, 1 at 3.01 and 3 at 3.13 Å).", "Formation energy: −0.198 eV per atom, from hcp Mg (space group P6_3/mmc) and rhombohedral Bi (space group R-3m).", "Magnetism: no moments survive from a start with parallel spins.", "Band gap (AM05): none, as the valence and conduction bands overlap, by at least 0.12 eV. The density of states at the Fermi level, averaged over about 0.1 eV, is 0.05 per eV per atom."]}, "run_times": {"this_calculation": ["VASP, AM05 single point, 3 runs (5 atoms): from 20 s (36 k-points, spin-polarised, light settings) to 34 s (196 k-points) on 16 vCPUs (AMD EPYC), summing to 87 s.", "The learned potential PET-OMat, finite-difference Hessian to precondition DFT's relaxation, 2 runs (5 atoms): 9 to 10 s each on 4 vCPUs (AMD EPYC).", "VASP, AM05 relaxation, 2 runs (5 atoms): 90 s (100 k-points, 4 steps) and 2.0 min (450 k-points, 3 steps) on 16 vCPUs.", "VASP, AM05 single point with band energies (5 atoms, 450 k-points, bands at 515 k-points): 3.3 min on 16 vCPUs (AMD EPYC).", "Together these used 2.2 vCPU-hours."]}}